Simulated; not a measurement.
{"formula": "MgZnSe2", "space_group": "P-4m2", "property": "a dopant's or impurity's charge states, levels and formation energy", "of": {"defect": "K on Mg's site"}, "series": ["Guests on Mg's site in MgZnSe2 (P-4m2)", "K on Mg's site in different crystals"], "results": {"r²SCAN+rVV10": {"method": {"name": "r²SCAN+rVV10 supercell at one k-point, searched from several starting structures in PBEsol, corrected for its size, and set against HSE06's band edges", "program": "VASP 6.6.1 for the supercells and the alignment of the band edges, and our DFT code for the host's permittivities, gap in HSE06 and competing phases, with our own scripts for the search, the relaxations and the size correction", "known_error": "As it's run here, 23 levels of single acceptors were 0.20 eV from measured ones on average, or 48% of their mean depth, and mostly too deep. It gave no value for 1 more, which may be the harder ones. The tests of the method as it's run here weren't blind: the calculation, and our rules for which values count, were refined after results on those cases had been seen, though nothing was fitted to them. With earlier builds and no larger supercell, a blind test missed our pass mark on 15 acceptors, whose depths were 0.20 eV from measured ones on average (75% of the mean depth), and mostly too large. Formation energies were checked only for 8 interstitial 3d metals in Si, and were 0.43 eV (16%) from measured ones on average, and mostly too low.", "formation_energies": "They are VASP's, and aren't shifted to our DFT code's, since no repeat in that code gave one. Only one of the host's elements is set by our DFT code's formation energy of the host. VASP's PAW files here are lighter, and on 247 binary compounds such files' formation energies differed from our DFT code's by 2% on average, but by up to 0.6 eV an ion in oxides."}, "values": {"stable_charges": null, "transition_levels": null, "formation_energy_with_fermi_level_at_valence_band_top_eV": null, "formation_energy_with_fermi_level_in_mid_gap_eV": null}}, "HSE06": {"method": {"name": "HSE06 supercell at one k-point, with the atoms relaxed from where r²SCAN+rVV10 left them after a search in PBEsol, and corrected for its size", "program": "Our DFT code, after the semilocal runs in VASP 6.6.1, with our own scripts for the search, the relaxations and the size correction", "known_error": "As it's run here, 22 levels of single acceptors were 0.12 eV from measured ones on average, or 29% of their mean depth. It gave no value for 2 more, which may be the harder ones. The tests of the method as it's run here weren't blind: the calculation, and our rules for which values count, were refined after results on those cases had been seen, though nothing was fitted to them."}, "values": {"stable_charges": null, "transition_levels": null}}, "DD-RSH-CAM": {"method": {"name": "DD-RSH-CAM supercell at one k-point, with the atoms relaxed from where r²SCAN+rVV10 left them after a search in PBEsol, and corrected for its size", "program": "Our DFT code, after the semilocal runs in VASP 6.6.1, with our own scripts for the search, the relaxations and the size correction", "known_error": "As it's run here, 20 levels of single acceptors were 0.53 eV from measured ones on average, or 122% of their mean depth, and mostly too deep. We count that as a miss. It gave no value for 4 more, which may be the harder ones. The tests of the method as it's run here weren't blind: the calculation, and our rules for which values count, were refined after results on those cases had been seen, though nothing was fitted to them."}, "values": {"stable_charges": null, "transition_levels": null}}}, "explaining_quantities": {"about": "These are for the first supercell, and the charges that came out stable, except those whose energy is only an estimate. Each functional relaxes from the last one's structure, and stops once it's predicted to gain under 8 meV more (16 in r²SCAN, after its first step), so distances may be a few hundredths of an Å off its own minimum, or still the last one's. One k-point can split bonds that should be equal, by as much as 6% for a soft centre in a narrow gap, and so a splitting of that size doesn't show a real distortion. A guest's move off its site may be false too. Orbitals are Kohn–Sham ones at the supercell's one k-point, which misses the band edges, and count from that functional's own valence-band top with no correction for the cell's charge, so they aren't transition levels. The nearest atoms needn't all be bonded.", "host_band_edges_on_r²SCAN+rVV10's_structure_with_the_mean_potentials_aligned": {"r²SCAN+rVV10": {"valence_band_top_eV": 0.0, "conduction_band_bottom_eV": 2.42}, "HSE06": {"valence_band_top_eV": -0.35}}, "r²SCAN+rVV10": {"moments_and_shares": "within VASP's atomic spheres", "nearest_atoms_of_the_replaced_atom_Å": {"Se": [2.55, 2.55, 2.55, 2.55]}, "by_charge": {"0": {"is_settled": false, "nearest_atoms_Å": {"Se": [2.86, 2.94, 2.96, 2.96]}, "guest_off_its_site_Å": 0.46, "largest_move_of_a_host_atom_Å": 0.77, "percent_of_the_trapped_carrier_on_the_guest": 7}, "-1": {"is_settled": false, "no_atom_moved_in_this_functional": true, "nearest_atoms_Å": {"Se": [2.89, 2.9, 2.91, 2.93]}, "guest_off_its_site_Å": 0.19, "largest_move_of_a_host_atom_Å": 0.47, "the_cell's_moment_μB": 0, "highest_filled_orbital": {"eV": 0.31, "percent_on_the_guest": 4}, "lowest_empty_orbital": {"eV": 3.43, "percent_on_the_guest": 0}}}}, "HSE06": {"moments_and_shares": "Hirshfeld's and Voronoi's, in our DFT code", "nearest_atoms_of_the_replaced_atom_Å": {"Se": [2.54, 2.54, 2.54, 2.54]}, "by_charge": {"+3": {"is_settled": false, "nearest_atoms_Å": {"Se": [2.89, 2.94, 3.16, 3.22, 3.48, 3.48], "Zn": [3.42, 3.47]}, "guest_off_its_site_Å": 1.41, "largest_move_of_a_host_atom_Å": 1.48, "the_cell's_moment_μB": 0, "highest_filled_orbital": {"eV": 0.03, "percent_on_the_guest": 4}, "lowest_empty_orbital": {"percent_on_the_guest": 4}}, "0": {"is_settled": false, "nearest_atoms_Å": {"Se": [2.95, 2.95, 2.95, 2.96]}, "guest_off_its_site_Å": 0.46, "largest_move_of_a_host_atom_Å": 0.86, "the_cell's_moment_μB": 1, "moment_on_the_guest_μB": 0.04, "highest_filled_orbital": {"eV": 0.18, "percent_on_the_guest": 4}, "lowest_empty_orbital": {"eV": 0.86, "percent_on_the_guest": 5}}, "-1": {"is_settled": false, "nearest_atoms_Å": {"Se": [2.9, 2.92, 2.93, 2.94]}, "guest_off_its_site_Å": 0.18, "largest_move_of_a_host_atom_Å": 0.49, "the_cell's_moment_μB": 0, "highest_filled_orbital": {"eV": 0.27, "percent_on_the_guest": 4}, "lowest_empty_orbital": {"eV": 4.03, "percent_on_the_guest": 1}}}}, "DD-RSH-CAM": {"moments_and_shares": "Hirshfeld's and Voronoi's, in our DFT code", "nearest_atoms_of_the_replaced_atom_Å": {"Se": [2.54, 2.54, 2.54, 2.54]}, "by_charge": {"+3": {"is_settled": false, "nearest_atoms_Å": {"Se": [2.9, 2.93, 3.15, 3.2, 3.48, 3.49], "Zn": [3.42, 3.47]}, "guest_off_its_site_Å": 1.41, "largest_move_of_a_host_atom_Å": 1.48, "the_cell's_moment_μB": 0, "highest_filled_orbital": {"eV": 0.08, "percent_on_the_guest": 4}, "lowest_empty_orbital": {"eV": 3.29, "percent_on_the_guest": 4}}, "0": {"is_settled": false, "nearest_atoms_Å": {"Se": [2.94, 2.94, 2.95, 2.95]}, "guest_off_its_site_Å": 0.47, "largest_move_of_a_host_atom_Å": 0.88, "the_cell's_moment_μB": 1, "moment_on_the_guest_μB": 0.05, "highest_filled_orbital": {"eV": 0.2, "percent_on_the_guest": 4}, "lowest_empty_orbital": {"eV": 1.58, "percent_on_the_guest": 6}}, "-1": {"is_settled": false, "nearest_atoms_Å": {"Se": [2.9, 2.92, 2.93, 2.94]}, "guest_off_its_site_Å": 0.18, "largest_move_of_a_host_atom_Å": 0.5, "the_cell's_moment_μB": 0, "highest_filled_orbital": {"eV": 0.3, "percent_on_the_guest": 4}, "lowest_empty_orbital": {"eV": 4.84, "percent_on_the_guest": 1}}}}}, "structure": {"host": {"relaxed_in": "r²SCAN+rVV10", "relaxed_by": "our DFT code", "cell": {"a": 4.081, "c": 5.816}, "sites": [["Mg", "1a", 0, 0, 0], ["Zn", "1c", 0.5, 0.5, 0.5], ["Se", "2g", 0, 0.5, 0.2628]], "starting_structure": "an ordered model of a disordered alloy, made by putting other elements into a structure from the Materials Project or the Crystallography Open Database and relaxing it with the learned potential PET-OMat"}, "defect_in_r²SCAN+rVV10": {"supercell_vectors_Å": [[-4.081, -8.161, -5.816], [4.081, -8.161, 5.816], [-8.161, 4.081, 5.816]], "the_16_nearest_atoms_from_the_guest_by_charge_Å": {"0, not settled": [["Se", -2.24, -0.08, -1.77], ["Se", 0.45, 2.17, 1.93], ["Se", 0.42, -2.21, 1.92], ["Se", 2.59, -0.06, -1.43], ["Mg", -3.89, -0.09, 0.26], ["Zn", -1.73, 2.13, -2.84], ["Zn", -1.68, -2.26, -2.83], ["Mg", 0.42, 3.99, 0.24], ["Mg", 0.44, -4.05, 0.25], ["Zn", -1.59, 2.04, 3.19], ["Zn", -1.6, -2.12, 3.21], ["Zn", 2.48, 1.97, -2.71], ["Zn", 2.54, -2.09, -2.7], ["Se", -3.59, 1.94, 1.71], ["Mg", 4.45, -0.04, 0.26], ["Se", -1.63, 3.96, -1.26]], "-1, not settled": [["Se", -2.38, -0.07, -1.63], ["Se", 2.43, -0.05, -1.59], ["Se", 0.07, 2.19, 1.91], ["Se", 0.04, -2.23, 1.89], ["Mg", 0.01, 3.99, 0.18], ["Zn", -2.1, 1.99, -2.82], ["Zn", 2.13, 1.99, -2.82], ["Mg", 0.06, -4.05, 0.2], ["Zn", -2.08, -2.11, -2.83], ["Zn", 2.16, -2.11, -2.8], ["Mg", -4.13, -0.1, 0.13], ["Mg", 4.15, -0.02, 0.21], ["Zn", -1.99, 2.05, 3.15], ["Zn", -1.99, -2.11, 3.17], ["Zn", 2.1, 2.06, 3.17], ["Zn", 2.07, -2.13, 3.16]]}}}, "notes": {"on all the methods": ["Charges from +3 to −1 were calculated, in a supercell of 48 atoms whose images lie 10.8 Å apart. There, at one mean-value k-point, away from Γ, VASP relaxed 19 defect structures with PBEsol, and then, with r²SCAN+rVV10, the best at each charge that the defect held. A relaxation stops, often at its first step in the second functional, once it is predicted to gain under 4 meV more in the first or 8 meV in the second (16 after its first step), and that gain is counted. One that runs out of steps may have up to 50 meV left. The size correction (after Kumagai and Oba) uses a static permittivity of 7.8 to 8.1 by axis.", "At a charge of +3 and +1 at least one starting structure didn't settle, or moved atoms too far out for this cell, and is left out.", "Only the nearest neighbours are listed, so longer bonds may be left out.", "Every value leaves out spin–orbit coupling, which in r²SCAN+rVV10 narrows the host's gap by 0.12 eV (5%).", "The host was relaxed with its symmetry kept. On a coarser k-mesh that both codes took, VASP's gap with the supercell's PAW files differs from our DFT code's in HSE06 by −0.015 eV (−0.5%), and in DD-RSH-CAM by −0.023 eV (−0.6%).", "DD-RSH-CAM's share of exact exchange comes from the electronic permittivity in r²SCAN, and wasn't made self-consistent. Fitted to the screening in the random-phase approximation on r²SCAN's bands, its inverse range is 1.19 Å⁻¹.", "The search can miss a lower structure. In the quickest 59 settled defects of a random sample, twelve further random starting structures at each charge that they held lowered the least energy at some Fermi level by over 0.1 eV in 8, in r²SCAN's first supercell, and by up to 1.3 eV (26% of that gap). This record's search had no such random structures.", "To scale any error here, 0.1 eV is 3.4% of this crystal's gap in HSE06. The tests and other runs of ours that the methods' notes cite mostly used earlier builds of the programs."], "on r²SCAN+rVV10": ["The band edges are HSE06's, by our DFT code, 2.9 eV apart, with the top placed by VASP. Aligned by the mean electrostatic potential, HSE06's valence-band top lies 0.35 eV below r²SCAN+rVV10's, and its conduction-band bottom 0.18 eV above r²SCAN+rVV10's, whose gap is 2.42 eV with the supercell's settings. Unless it is said below, a deep level stays put while those edges move, so its depth changes by that edge's shift.", "The defect's levels aren't settled, since at a charge of +1 a rearrangement reached the far half of the cell. Started from the same rearrangement, the perfect supercell gains nothing that matters in PBEsol, so the rearrangement is the defect's own, and reaches too far for this cell.", "The study goes on without counting those runs of the defect, so none of the numbers below is settled. As the Fermi level rises through the gap, the defect's charge goes from 0 to −1. (0/−1) lies 1.17 eV above the valence-band top and 1.78 eV below the conduction-band bottom: its hole traps itself on a single Se (one with 1 K, 1 Mg and 2 Zn neighbours). That comes from the closed shell's own orbital, counted from the band edge, which avoids the self-interaction that spreads such a carrier. This level moves with that edge, so HSE06's shift is no part of its depth.", "At a charge of −1, it has 4 Se at 2.89 to 2.93 Å, where Mg had 4 Se at 2.55 Å. At a charge of 0 the defect has the trapped hole. 62% of its orbital is on one Se, with 8% on another Se and 7% on one K nearby. The first Se's 2 bonds to Zn, of 2.39 Å, lengthen by 0.10 Å, its bond to Mg, of 2.48 Å, lengthens by 0.13 Å, and its bond to K, of 2.89 Å, shortens by 0.03 Å. The Se moves 0.21 Å relative to those neighbours.", "Formation energy, not settled: 1.72 eV with the Fermi level in mid-gap (2.02 eV at the valence-band top and 0.25 eV at the conduction-band bottom), under the conditions of growth that favour the defect most, with chemical potentials, counted from the elements at 0 K, of −2.20 eV for K and −2.81 eV for Mg, in equilibrium with solid ZnSe from the Materials Project, solid K₂Se₃ from the Materials Project, solid K₂MgZn₂Se₄ from Alexandria and solid MgSe from the Materials Project. These energies put the crystal 29 meV per atom above its competing phases of other formulas, which is within the functional's error, so it is taken as level with them, which narrows the chemical potentials' range or fixes them.", "At a charge of 0 the defect can capture an electron from the conduction-band bottom, which frees 1.78 eV. Its luminescence isn't settled, since its levels aren't, so these numbers are only for information. The atoms then move, by 4.7 amu^½ Å in mass-weighted distance, and give 0.40 eV to phonons, so the emission peaks at 1.38 eV. Of that relaxation, 0.14 eV is the correction for the cell's size, mostly for the ions' polarisation beyond it. The motion and its forces are only those within the cell. By the forces that set off that motion, the phonons' mean energy is 25 meV, and so the Huang–Rhys factor is 16. That makes the band 0.23 eV wide at half its height in the cold, and 0.35 eV at 300 K. The two states' parabolas cross 1.2 eV up, which is the classical barrier to capture without light. Any error in HSE06's gap passes into these energies.", "These further numbers aren't settled. A state at a charge of +1 isn't counted, since a rearrangement reached the far half of the cell. If it is counted, then by r²SCAN+rVV10's own states, at +3, +2, +1, 0 and −1, without the trapped one, (+1/−1) lies 0.56 eV above the valence-band top.", "The chemical potentials rest on energies at 0 K in r²SCAN+rVV10, by our DFT code, of the elements, the host and any competing phases, each relaxed within its symmetry and searched for lower magnetic states in small cells. Those phases were picked from lists of known and predicted crystals by earlier calculations and learned potentials' estimates, so one may have been missed. Unmeasured cells that seem to be only the host with a little of the guest weren't counted.", "The potentials depend on a compound of which our lists have no measured structure. If it isn't really so stable, the defect would usually cost less."], "on HSE06": ["The defect's levels aren't settled, since at a charge of +1 a rearrangement reached the far half of the cell. Started from the same rearrangement, the perfect supercell gains nothing that matters in PBEsol, so the rearrangement is the defect's own, and reaches too far for this cell. The study goes on without counting those runs of the defect, so none of the numbers below is settled.", "Our DFT code then relaxed the perfect cell and seven of the defect's structures in HSE06, on the same lattice but without dispersion forces. The perfect cell's atoms moved by up to 0.01 Å, which gained 0.00 eV, and the defect's structures were given the same moves beforehand. The valence-band top and the gap of 2.94 eV are HSE06's by our DFT code for the crystal's own cell, whose atoms were relaxed likewise, but on a k-mesh and with its symmetry kept. That hardly changed the gap.", "At each structure's end our DFT code searched for a lower electronic state, with the net spin free. The atoms were held in that search, so it can miss a state that is lower only once they have moved. For the states that count it found none more than 0.03 eV lower.", "As the Fermi level rises through the gap, the defect's charge goes from +3 to 0, then −1. (+3/0) isn't settled: at a charge of +2, no state was found that holds its electron, but with a calculated band mass of 0.18 free-electron masses that would be bound too tightly for a hydrogen-like model. The charge of 0 may not be stable at all, since the state at a charge of +1 may lie lower. (0/−1) lies 0.72 eV above the valence-band top and 2.22 eV below the conduction-band bottom.", "Counting from the valence-band top, the study from r²SCAN+rVV10's energies, in the same gap, has (0/−1) at 1.17 eV. That study's energy at a charge of 0 isn't plain r²SCAN's, whose self-interaction tends to spread a carrier. The trapped hole's energy is taken from its orbital, as calculated in the same structure without that carrier.", "At a charge of −1, it has 4 Se at 2.90 to 2.94 Å, where Mg had 4 Se at 2.55 Å. At a charge of 0, with one unpaired electron and 59% of the atoms' spin on one Se, it has 4 Se at 2.95 Å, where Mg had 4 Se at 2.55 Å, and lies 0.5 Å off the site, and one Se atom has moved 0.9 Å away from the defect's site. At a charge of +3, it has 6 Se at 2.89 to 3.48 Å and 2 Zn at 3.42 to 3.47 Å, where Mg had 4 Se at 2.55 Å, and lies 1.4 Å off the site, and one Se atom has moved 1.5 Å away from the defect's site, and two Se have formed a bond of 2.37 Å.", "The defect's own relaxation in HSE06 gained 0.01 eV at +3, 0.01 eV at 0 and 0.00 eV at −1. With self-interaction taken out, the study in r²SCAN traps a hole 1.17 eV from the valence-band top, at a charge of 0. Methods can differ by half an eV or more on such a carrier, even on one structure.", "At a charge of 0 the defect can capture an electron from the conduction-band bottom, which frees 2.22 eV. Its luminescence isn't settled, since its levels aren't, so these numbers are only for information. The atoms then move, by 5.3 amu^½ Å in mass-weighted distance, and give 0.40 eV to phonons, so the emission peaks at 1.82 eV. Of that relaxation, 0.09 eV is the correction for the cell's size, mostly for the ions' polarisation beyond it. The motion and its forces are only those within the cell. By the forces that set off that motion, the phonons' mean energy is 24 meV, and so the Huang–Rhys factor is 17. That makes the band 0.23 eV wide at half its height in the cold, and 0.35 eV at 300 K. The two states' parabolas cross 2.1 eV up, which is the classical barrier to capture without light. Any error in HSE06's gap passes into these energies.", "These further numbers aren't settled. States at a charge of +2 and +1 aren't counted, since a carrier is held only weakly or loosely, and a distortion that wasn't calculated might trap it. A state at a charge of +1 isn't counted, since a rearrangement reached the far half of the cell before the hybrid's own relaxation. If they are counted, then by HSE06's own states, at +3, +2, +1, 0 and −1, (+2/+1) lies 0.53 eV inside the valence band, the metastable (+3/+2) lies 0.48 eV above the valence-band top, (+1/0) lies 0.56 eV above the valence-band top, the uncounted state at a charge of +1 misses being stable by 0.50 eV and the uncounted state at a charge of +2 misses being stable by 0.53 eV.", "This K has no valence electron left to give once the defect's charge is −1, so at +3 the further holes are on the host's atoms."], "on DD-RSH-CAM": ["The defect's levels aren't settled, since at a charge of +1 a rearrangement reached the far half of the cell. Started from the same rearrangement, the perfect supercell gains nothing that matters in PBEsol, so the rearrangement is the defect's own, and reaches too far for this cell. The study goes on without counting those runs of the defect, so none of the numbers below is settled.", "Our DFT code then relaxed the perfect cell and seven of the defect's structures in DD-RSH-CAM, on the same lattice but without dispersion forces. The perfect cell's atoms moved by up to 0.02 Å, which gained 0.04 eV, and the defect's structures were given the same moves beforehand. The valence-band top and the gap of 3.75 eV are DD-RSH-CAM's by our DFT code for the crystal's own cell, whose atoms were relaxed likewise, but on a k-mesh and with its symmetry kept. That widened the gap by 0.01 eV. DD-RSH-CAM's share of exact exchange falls from 100% at short range to 19% at long range, which is the inverse of the crystal's electronic permittivity, and is half way between at 0.4 Å.", "At each structure's end our DFT code searched for a lower electronic state, with the net spin free. The atoms were held in that search, so it can miss a state that is lower only once they have moved. For the states that count it found none more than 0.03 eV lower.", "As the Fermi level rises through the gap, the defect's charge goes from +3 to 0, then −1. (+3/0) isn't settled: at a charge of +2, no state was found that holds its electron, but with a calculated band mass of 0.18 free-electron masses that would be bound too tightly for a hydrogen-like model. The charge of 0 may not be stable at all, since the state at a charge of +1 may lie lower. (0/−1) lies 1.09 eV above the valence-band top and 2.66 eV below the conduction-band bottom.", "Counting from the valence-band top, the study from r²SCAN+rVV10's energies, in HSE06's gap of 2.9 eV, has (0/−1) at 1.17 eV. That puts (0/−1) 1.78 eV below HSE06's conduction-band bottom. That study's energy at a charge of 0 isn't plain r²SCAN's, whose self-interaction tends to spread a carrier. The trapped hole's energy is taken from its orbital, as calculated in the same structure without that carrier.", "At a charge of −1, it has 4 Se at 2.90 to 2.94 Å, where Mg had 4 Se at 2.54 Å. At a charge of 0, with one unpaired electron and 64% of the atoms' spin on one Se, it has 4 Se at 2.95 Å, where Mg had 4 Se at 2.54 Å, and lies 0.5 Å off the site, and one Se atom has moved 0.9 Å away from the defect's site. At a charge of +3, it has 6 Se at 2.90 to 3.49 Å and 2 Zn at 3.42 to 3.47 Å, where Mg had 4 Se at 2.54 Å, and lies 1.4 Å off the site, and one Se atom has moved 1.5 Å away from the defect's site, and two Se have formed a bond of 2.37 Å.", "The defect's own relaxation in DD-RSH-CAM gained 0.03 eV at +3, 0.02 eV at 0 and 0.01 eV at −1. With self-interaction taken out, the study in r²SCAN traps a hole 1.17 eV from the valence-band top, at a charge of 0. Methods can differ by half an eV or more on such a carrier, even on one structure.", "At a charge of 0 the defect can capture an electron from the conduction-band bottom, which frees 2.66 eV. Its luminescence isn't settled, since its levels aren't, so these numbers are only for information. The atoms then move, by 5.4 amu^½ Å in mass-weighted distance, and give 0.46 eV to phonons, so the emission peaks at 2.20 eV. Of that relaxation, 0.09 eV is the correction for the cell's size, mostly for the ions' polarisation beyond it. The motion and its forces are only those within the cell. By the forces that set off that motion, the phonons' mean energy is 25 meV, and so the Huang–Rhys factor is 19. That makes the band 0.25 eV wide at half its height in the cold, and 0.38 eV at 300 K. The two states' parabolas cross 2.6 eV up, which is the classical barrier to capture without light. Any error in DD-RSH-CAM's gap passes into these energies.", "These further numbers aren't settled. States at a charge of +2 and +1 aren't counted, since a carrier is held only weakly or loosely, and a distortion that wasn't calculated might trap it. A state at a charge of +1 isn't counted, since a rearrangement reached the far half of the cell before the hybrid's own relaxation. If they are counted, then by DD-RSH-CAM's own states, at +3, +2, +1, 0 and −1, (+2/+1) lies 0.07 eV inside the valence band, (+3/+1) lies 0.41 eV above the valence-band top, (+1/0) lies 0.85 eV above the valence-band top, the metastable (+3/+2) lies 0.89 eV above the valence-band top, the uncounted state at a charge of +1 misses being stable by 0.30 eV and the uncounted state at a charge of +2 misses being stable by 0.48 eV.", "This K has no valence electron left to give once the defect's charge is −1, so at +3 the further holes are on the host's atoms."]}, "run_times": ["HSE06 single point, with a search for lower states, in our DFT code, 2 runs (48 atoms): 54 to 129 s each on 8 vCPUs (AMD EPYC).", "HSE06 relaxation, with a search for lower states, in our DFT code, 8 runs (48 atoms): 86 to 3,516 s each on 8 vCPUs (AMD EPYC, Intel Xeon).", "HSE06 band edges of the host in our DFT code (4 atoms): 5 s on 16 vCPUs (AMD EPYC).", "HSE06 relaxation of the host's own cell in our DFT code (4 atoms): 27 s on 8 vCPUs (Intel Xeon).", "HSE06 band edges of the host in our DFT code (4 atoms): 19 s on 8 vCPUs (Intel Xeon).", "DD-RSH-CAM single point, with a search for lower states, in our DFT code, 2 runs (48 atoms): 221 to 350 s each on 8 vCPUs (AMD EPYC, Intel Xeon).", "DD-RSH-CAM relaxation, with a search for lower states, in our DFT code, 8 runs (48 atoms): 173 to 1,065 s each on 8 vCPUs (AMD EPYC, Intel Xeon).", "DD-RSH-CAM band edges of the host in our DFT code (4 atoms): 6 s on 16 vCPUs (AMD EPYC).", "DD-RSH-CAM relaxation of the host's own cell in our DFT code (4 atoms): 16 s on 8 vCPUs (Intel Xeon).", "DD-RSH-CAM band edges of the host in our DFT code (4 atoms): 14 s on 8 vCPUs (Intel Xeon)."]}